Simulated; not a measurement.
{"formula": "ZnNiSnF6", "space_group": "P312", "property": "Bader charges", "method": {"name": "r²SCAN+U (U = 2.4 eV on Ni), with Bader's analysis of the density", "program": "our DFT code", "known_error": "In our tests on over 100 crystals, our DFT code's and VASP's mean charges of an element differed by 0.01 e in the median, and by about 0.3 e at most, in perchlorates, where our DFT code's match a calculation with all the electrons."}, "notes": ["A Bader charge is not an oxidation state: in a salt it's usually smaller, and in an alloy it also counts how the atoms share the space.", "Our own script averages the atoms' charges, and gives any maximum of the density on a bond between two like atoms of a non-metal or metalloid to those atoms.", "The values leave out spin–orbit coupling.", "The remaining notes are on the crystal's structure and ground state.", "In our tests on five chlorides and bromides, the gap in r²SCAN with a U was up to 1.5 eV too narrow. We have tested no fluoride, whose gap may be several eV too narrow.", "r²SCAN+U can choose the wrong magnetic order, or give one to a crystal that really has none."], "values": {"mean_charges_e": {"Zn": 1.51, "Ni": 1.49, "Sn": 1.72, "F": -0.78}, "mean_basin_volumes_Å3": {"Zn": 8.6, "Ni": 8.8, "Sn": 20.0, "F": 14.5}}, "structure": {"cell": {"a": 5.299, "c": 5.13}, "sites": [["Zn", "1a", 0, 0, 0], ["Ni", "1c", "1/3", "2/3", 0], ["Sn", "1f", "2/3", "1/3", 0.5], ["F", "6l", 0.0306, 0.3365, 0.7852]], "relaxed_in": "r²SCAN+U (U = 2.4 eV on Ni)", "starting_structure": "a calculated one from the Alexandria database"}, "ground_state": {"method": "r²SCAN+U", "program": "our DFT code", "energy_above_hull_meV_per_atom": 49, "magnetic_order": "antiferromagnetic"}, "run_times": {"this_property": ["Our DFT code, r²SCAN+U single point with Bader charges (18 atoms, 192 k-points, spin-polarised): 44 s on 16 vCPUs (AMD EPYC)."]}}